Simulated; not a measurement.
{"formula": "Rh2ZnAl", "space_group": "P4/mmm", "property": "relaxed structure and formation energy", "method": {"name": "r²SCAN", "program": "dft", "known_error": "On alloys and other crystals with few anions or none in our tests, it missed measured formation enthalpies by 0.05 eV per atom and volumes by 1.5% on average. Its competing phases and elements may have used one too. Put on one zero, their energies agreed within 0.13 meV per atom in nine of ten, but about one magnetic run in fifty ended in another state."}, "notes": ["A learned potential took the relaxation's first steps, and DFT finished it. No distortion of lower symmetry was looked for, except any that an order of spins or orbitals brings, so the crystal may be unstable against one.", "The hull is built from a list of measured and predicted phases of these elements, in the same method. Most of those were relaxed by a learned potential and then loosely by DFT, which in a few left the potential's cell as it was.", "In our tests the cohesive energies of 22 transition metals missed by 0.4 eV per atom on average, and a compound carries its elements' errors in proportion.", "The states at the Fermi level are averaged over about 0.1 eV.", "The formation energy is relative to fcc Rh, hcp Zn and fcc Al."], "values": {"formation_energy_eV_per_atom": -0.865, "energy_above_hull_meV_per_atom": 0, "cohesive_energy_eV_per_atom": 4.85, "band_gap_eV": 0.0, "states_at_fermi_level_per_eV_per_atom": 0.26, "unenhanced_sommerfeld_coefficient_mJ_per_K2_per_mol_of_atoms": 0.61, "density_g_per_cm3": 9.37, "volume_Å3_per_atom": 13.21, "magnetic_order": "none", "dimensions_of_bonding": 3, "is_polar": false, "nearest_neighbours_Å": {"Rh–Al": 2.56, "Rh–Zn": 2.6}, "neighbours": {"Rh": "4 Al at 2.56 Å, 4 Zn at 2.60 Å and 6 Rh (1 at 2.93, 4 at 2.97 and 1 at 3.05 Å)", "Zn": "8 Rh at 2.60 Å, 4 Zn at 2.97 Å and 2 Al at 2.99 Å", "Al": "8 Rh at 2.56 Å, 4 Al at 2.97 Å and 2 Zn at 2.99 Å"}, "lowest_mixture_of_other_formulas": [{"formula": "Rh3Zn2Al", "space_group": "Cmmm", "share_of_atoms": 0.5, "formation_energy_eV_per_atom": -0.726, "structure_is_from": "Alexandria"}, {"formula": "Rh3ZnAl2", "space_group": "P4/mmm", "share_of_atoms": 0.5, "formation_energy_eV_per_atom": -0.984, "structure_is_from": "OQMD"}], "energy_above_that_mixture_meV_per_atom": -10}, "structure": {"cell": {"a": 2.973, "c": 5.977}, "sites": [["Rh", "2g", 0, 0, 0.2553], ["Zn", "1c", 0.5, 0.5, 0], ["Al", "1d", 0.5, 0.5, 0.5]], "relaxed_in": "r²SCAN", "before_relaxation": {"source": "a calculated one from the Open Quantum Materials Database", "space_group": "P4/mmm", "cell": {"a": 3.002, "c": 6.05}, "sites": [["Rh", "2g", 0, 0, 0.2567], ["Zn", "1c", 0.5, 0.5, 0], ["Al", "1d", 0.5, 0.5, 0.5]]}}, "notes_on_the_results": {"notes": ["Another structure of this formula, one from the Materials Project in space group Fm-3m, lies 6 meV per atom above the crystal.", "The relaxed crystal is itself among the listed phases, one from OQMD.", "No lower state came from starting with parallel spins."]}, "run_times": {"relaxation_and_ground_state": ["The learned potential PET-MAD, first guess at the structure, which DFT may not use (4 atoms): 13 s on 4 vCPUs (AMD EPYC).", "r²SCAN single point, 4 runs (4 atoms): from 5 s (576 k-points, light settings) to 8 s (576 k-points, spin-polarised, light settings) on 4 vCPUs (AMD EPYC), summing to 25 s.", "r²SCAN relaxation (4 atoms, 810 k-points, 7 steps): 13 s on 4 vCPUs (AMD EPYC).", "r²SCAN relaxation (4 atoms, 3,872 k-points, 5 steps): 16 s on 16 vCPUs (AMD EPYC).", "r²SCAN single point with band energies (4 atoms, 800 k-points, bands at 364 k-points): 8 s on 4 vCPUs (AMD EPYC).", "Together these used 8.2 vCPU-minutes."]}}